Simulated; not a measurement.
{"formula": "Zr8Co3Au", "space_group": "C222", "property": "plasma frequency and Fermi velocity", "method": {"name": "r²SCAN", "program": "The DFT code and BoltzTraP2 26.3.1", "known_error": "In our tests on 28 metals, its plasma frequencies missed the measured ones by 13% in the median and were mostly too high, most of all in the magnets Fe and FeSn, at 1.7 and 2.6 times the measured."}, "notes": ["BoltzTraP2 interpolated the bands from 1027 irreducible k-points. The sums over the Fermi surface are at 300 K, without spin–orbit coupling. The plasma frequency is Drude's, unscreened. All electrons are taken to have one mean free path λ, which isn't calculated. Correlations that make electrons heavier are left out.", "These are the figures of the magnetic order that is given, and can change much with that order.", "The remaining notes are on the crystal's structure and ground state.", "r²SCAN puts the magnetic metals Cr, Fe and Co too low in energy beside many of their compounds, so one that has been made can seem unstable, most of all where that element is among its competing phases.", "r²SCAN can give a metal moments that are too large, or that the real one lacks, and can choose the wrong order."], "caution": "The crystal's structure or ground state is in some doubt; see the notes after the results.", "values": {"plasma_frequency_eV": 2.16, "rms_fermi_velocity_1e5_m_per_s": 1.72, "resistivity_times_mean_free_path_1e-16_ohm_m2": 19.9, "lowest_plasma_frequency_eV": 1.92, "highest_plasma_frequency_eV": 2.38, "resistivity_times_mean_free_path_along_best_axis_1e-16_ohm_m2": 17.2, "resistivity_times_mean_free_path_along_worst_axis_1e-16_ohm_m2": 23.3, "spin_polarisation_of_current_percent": -7}, "structure": {"cell": {"a": 5.492, "b": 9.151, "c": 9.171}, "sites": [["Zr", "4k", 0.25, 0.25, 0.591], ["Zr", "4k", 0.25, 0.25, 0.9214], ["Zr", "8l", 0.2445, 0.4188, 0.2353], ["Co", "2a", 0, 0, 0], ["Co", "2b", 0, 0.5, 0], ["Co", "2c", 0.5, 0, 0.5], ["Au", "2d", 0, 0, 0.5]], "relaxed_in": "r²SCAN", "starting_structure": "a calculated one, made by putting other elements into a structure from the Materials Project or the Crystallography Open Database and relaxing it with the learned potential PET-OMat"}, "ground_state": {"method": "r²SCAN", "program": "dft", "energy_above_hull_meV_per_atom": 74, "magnetic_order": "ferrimagnetic", "kind_of_order_is_decided_in_this_method": false}, "notes_on_the_results": {"notes": ["The plasma frequency is 2.38 eV along b, 2.16 along c and 1.92 along a, with a root mean square of 2.16.", "The resistivity times λ is 17.2 × 10⁻¹⁶ Ω m² along b, 20.2 along c and 23.3 along a, with a harmonic mean of 19.9.", "The mean plasma frequency is 1.47 eV for the majority spin and 1.58 eV for the minority spin, which add in squares. In these sums the two spins have 0.56 and 0.60 states per eV and atom, with root-mean-square velocities of 1.69 and 1.75 × 10⁵ m/s. With one relaxation time, the current's spin polarisation is 7%, in favour of the minority spin.", "The remaining notes are on the crystal's structure and ground state.", "The magnetic order is undecided, since the lowest states are too close to rank with confidence."]}, "run_times": {"this_property": ["r²SCAN single point with band energies, 8 runs (12 atoms, 384 k-points, spin-polarised): from 63 s (bands at 72 k-points) to 2.3 min (bands at 154 k-points) on 16 vCPUs, summing to 15 min.", "BoltzTraP2, band interpolation and Boltzmann transport, 4 runs (12 atoms, 22 bands): from 5 s (406 irreducible k-points) to 9 s (1,027 irreducible k-points) on 4 vCPUs (AMD EPYC), summing to 26 s.", "Together these used 3.9 vCPU-hours."]}}